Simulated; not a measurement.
{"series": "Cl on the dangling bonds in a stack of SiO₂ on the polar faces of 4H-SiC", "what_changes": "the site", "about": "These values are gathered from the members' own records, and the series may have further members that aren't given here. A pair of members is compared in the methods that have both. The methods disagree on it if two put it in opposite orders, each by more than any stated margin, and it's otherwise too close to tell if one is within that margin. Signs are counted likewise. A percentage is null where the mean size is within the margin. Agreement between methods doesn't show that they're right.", "quantities": [{"quantity": "the binding energy against the free atoms or radicals, in eV, with the Fermi level at mid-gap in 4H-SiC", "methods_and_checks": ["Plane-wave PAW DFT, with waves that fade out about a cutoff of 510 eV and end at 561, the one k-point (¼, ¼, ¼) and 0.01 eV of Gaussian smearing. The meta-GGA r²SCAN and the screened hybrid HSE06 each relaxed all the atoms, at a fixed lattice. The learned potential PET-MAD proposed the forms. Each defect is in its lowest held charge, and a group such as OH is whole unless a note says otherwise. A layer's band edges are calculated apart, in the same functional on a k-mesh, and lined up by the potential at its inner atoms. They are the bulk material's, and lack a thin layer's confinement, though a monolayer's are those of the lone sheet. A crystal's have r²SCAN's shift from spin–orbit coupling, which nothing else has, and a glass's lie in the tails of its bands. Against 10 measured activation energies of H₂'s reaction with dangling bonds and of the H's loss, with zero-point terms, HSE06 was 0.35 eV off on average (16% of their size). That missed our marks, but beat predicting no change between like cases. The others' mean misses were: HISS 0.36 eV (17%), r²SCAN 0.39 eV (18%). At the Si and Ge of a channel, its barriers counted from H₂ in the gas were on average 0.33 eV too low (21%), and its energies to free an H atom 0.48 eV too high (18%). Some of the measured barriers count from H₂ dissolved in the oxide, which could move that first error by 0.1 eV (6%) either way. Those are all in Si, SiGe, SiC or SiO₂, and no other material's, passivant's or step's energy was checked. r²SCAN's anharmonic X–H stretches were on average 2.6% from 12 measured ones, some of them on free surfaces. That failed our check, as it did no better between like cases than predicting no change. Against 10 measured levels of dangling bonds at Si and SiC under SiO₂, HSE06 was 0.58 eV off on average (28% of the gap). That failed our check, as it did no better between like cases than predicting no change. On Si its +1/0 levels were on average 0.31 eV too low (28%), and its 0/−1 levels 0.13 eV too high (12%). On SiC those of a C adatom over a second-layer C, which may not be the measured centre, were 2.01 eV too high (62%). On the hollow site, which was tried afterwards, its +1/0 level was 0.43 eV too low (13%), and its 0/−1 level 0.92 eV too high (28%). Against 46 measured levels of main-group defects in bulk crystals, placed in the middle of such stacks' channels, HSE06 gave a value for 43, and was 0.13 eV off on average (7% of the gap). That missed our marks, but beat predicting no change between like cases. Against 24 measured levels of transition metals placed likewise, HSE06 was 0.18 eV off on average (13% of the gap). That passed our check. Against 9 measured levels in insulators, which are less surely assigned, HSE06 gave a value for 7, and was 0.54 eV off on average (8% of the insulator's calculated gap), mostly too low. That missed our marks, but beat predicting no change between like cases. Against 36 measured valence offsets at insulators, HSE06 was 0.73 eV off on average (36% of their size), mostly too low. That missed our marks, but beat predicting no change between like cases. HSE06's isotropic hyperfine couplings were a median of 22% from 9 measured ones. That missed our marks, but beat predicting no change between like cases. For SiO₂ on the polar faces of 4H-SiC, the HSE06 barrier for holes from 4H-SiC into amorphous SiO₂, at its (0001) face, is 0.64 eV (23%) under the median of 4 laboratories' measurements, which span 1.1 eV. For SiO₂ on the polar faces of 4H-SiC, the HSE06 barrier for electrons from the valence edge of 4H-SiC into amorphous SiO₂, at its (0001) face, is 0.72 eV (12%) under one laboratory's measurement."], "members": [{"member": "a dangling bond on C, backed by three Si (a C adatom over a second-layer C), at H182, 0.4 Å into the amorphous SiO₂ from interface 1, the Si face, (0001), of 4H-SiC under SiO₂", "note": "At mid-gap HSE06 has the charge +1 when bare, and 0 with the passivant. The stack was built round an H atom at this site, so a larger passivant may have less room than one that was there as the insulator grew. In HSE06 the passivant isn't only a cap, as it also bonds to other atoms: in charge +2, Si178. Such a charge's energies aren't those of one bond. With the passivant: In HSE06's charge +2 every held start rebonded, so that the defect left the site at which it was made, or spread into the glass. A level to a charge that stayed includes that rearrangement, which needn't be undone when the carrier returns. With the passivant: In r²SCAN charge +1 lies 1.42 eV lower, by its relaxation alone, once the defect has moved to a site nearby, which isn't counted here.", "HSE06": 1.94, "HISS": 1.85, "r²SCAN": 2.17}, {"member": "a dangling bond on C, backed by three Si, at H185, 1.0 Å into the 4H-SiC from interface 2, the C face, (000-1), of 4H-SiC under SiO₂", "note": "The stack was built round an H atom at this site, so a larger passivant may have less room than one that was there as the insulator grew.", "HSE06": 1.71, "HISS": 1.69, "r²SCAN": 1.78}, {"member": "a dangling bond on C, backed by three Si, at H186, 0.9 Å into the 4H-SiC from interface 2, the C face, (000-1), of 4H-SiC under SiO₂", "note": "The stack was built round an H atom at this site, so a larger passivant may have less room than one that was there as the insulator grew.", "HSE06": 0.74, "HISS": 0.71, "r²SCAN": 0.72}, {"member": "a dangling bond on C, backed by three Si, at H187, 0.9 Å into the 4H-SiC from interface 2, the C face, (000-1), of 4H-SiC under SiO₂", "note": "The stack was built round an H atom at this site, so a larger passivant may have less room than one that was there as the insulator grew.", "HSE06": 2.26, "HISS": 2.24, "r²SCAN": 2.34}, {"member": "a dangling bond on Si, backed by three C, at H183, 0.8 Å into the 4H-SiC from interface 1, the Si face, (0001), of 4H-SiC under SiO₂", "note": "At mid-gap HSE06 has the charge +1 when bare, and 0 with the passivant. The stack was built round an H atom at this site, so a larger passivant may have less room than one that was there as the insulator grew.", "HSE06": 2.7, "HISS": 2.77, "r²SCAN": 3.0}, {"member": "a dangling bond on Si, backed by three O, at H189, 4.6 Å into the amorphous SiO₂ from interface 1, the Si face, (0001), of 4H-SiC under SiO₂", "note": "At mid-gap HSE06 has the charge +1 when bare, and 0 with the passivant. The stack was built round an H atom at this site, so a larger passivant may have less room than one that was there as the insulator grew.", "HSE06": 4.14, "HISS": 4.13, "r²SCAN": 4.59}], "agreement": {"margin": 0.05, "all methods": {"on_each_member's_sign": {"agree": 6, "disagree": 0}, "on_each_pair's_order": {"agree": 15, "disagree": 0}}, "HISS against HSE06": {"on_each_member's_sign": {"agree": 6, "disagree": 0}, "on_each_pair's_order": {"agree": 15, "disagree": 0}, "mean_difference": -0.0167, "mean_absolute_difference_as_percent_of_the_mean_size": 1.8, "mean_absolute_difference_in_changes_between_members_as_percent_of_their_mean_size": 4.2}, "r²SCAN against HSE06": {"on_each_member's_sign": {"agree": 6, "disagree": 0}, "on_each_pair's_order": {"agree": 15, "disagree": 0}, "mean_difference": 0.185, "mean_absolute_difference_as_percent_of_the_mean_size": 8.5, "mean_absolute_difference_in_changes_between_members_as_percent_of_their_mean_size": 15.7}}}, {"quantity": "the energy that passivation takes up, in eV, with atoms exchanged with their elements and the Fermi level at mid-gap in 4H-SiC", "methods_and_checks": ["Plane-wave PAW DFT, with waves that fade out about a cutoff of 510 eV and end at 561, the one k-point (¼, ¼, ¼) and 0.01 eV of Gaussian smearing. The meta-GGA r²SCAN and the screened hybrid HSE06 each relaxed all the atoms, at a fixed lattice. The learned potential PET-MAD proposed the forms. Each defect is in its lowest held charge, and a group such as OH is whole unless a note says otherwise. A layer's band edges are calculated apart, in the same functional on a k-mesh, and lined up by the potential at its inner atoms. They are the bulk material's, and lack a thin layer's confinement, though a monolayer's are those of the lone sheet. A crystal's have r²SCAN's shift from spin–orbit coupling, which nothing else has, and a glass's lie in the tails of its bands. Against 10 measured activation energies of H₂'s reaction with dangling bonds and of the H's loss, with zero-point terms, HSE06 was 0.35 eV off on average (16% of their size). That missed our marks, but beat predicting no change between like cases. The others' mean misses were: HISS 0.36 eV (17%), r²SCAN 0.39 eV (18%). At the Si and Ge of a channel, its barriers counted from H₂ in the gas were on average 0.33 eV too low (21%), and its energies to free an H atom 0.48 eV too high (18%). Some of the measured barriers count from H₂ dissolved in the oxide, which could move that first error by 0.1 eV (6%) either way. Those are all in Si, SiGe, SiC or SiO₂, and no other material's, passivant's or step's energy was checked. r²SCAN's anharmonic X–H stretches were on average 2.6% from 12 measured ones, some of them on free surfaces. That failed our check, as it did no better between like cases than predicting no change. Against 10 measured levels of dangling bonds at Si and SiC under SiO₂, HSE06 was 0.58 eV off on average (28% of the gap). That failed our check, as it did no better between like cases than predicting no change. On Si its +1/0 levels were on average 0.31 eV too low (28%), and its 0/−1 levels 0.13 eV too high (12%). On SiC those of a C adatom over a second-layer C, which may not be the measured centre, were 2.01 eV too high (62%). On the hollow site, which was tried afterwards, its +1/0 level was 0.43 eV too low (13%), and its 0/−1 level 0.92 eV too high (28%). Against 46 measured levels of main-group defects in bulk crystals, placed in the middle of such stacks' channels, HSE06 gave a value for 43, and was 0.13 eV off on average (7% of the gap). That missed our marks, but beat predicting no change between like cases. Against 24 measured levels of transition metals placed likewise, HSE06 was 0.18 eV off on average (13% of the gap). That passed our check. Against 9 measured levels in insulators, which are less surely assigned, HSE06 gave a value for 7, and was 0.54 eV off on average (8% of the insulator's calculated gap), mostly too low. That missed our marks, but beat predicting no change between like cases. Against 36 measured valence offsets at insulators, HSE06 was 0.73 eV off on average (36% of their size), mostly too low. That missed our marks, but beat predicting no change between like cases. HSE06's isotropic hyperfine couplings were a median of 22% from 9 measured ones. That missed our marks, but beat predicting no change between like cases. For SiO₂ on the polar faces of 4H-SiC, the HSE06 barrier for holes from 4H-SiC into amorphous SiO₂, at its (0001) face, is 0.64 eV (23%) under the median of 4 laboratories' measurements, which span 1.1 eV. For SiO₂ on the polar faces of 4H-SiC, the HSE06 barrier for electrons from the valence edge of 4H-SiC into amorphous SiO₂, at its (0001) face, is 0.72 eV (12%) under one laboratory's measurement."], "members": [{"member": "a dangling bond on C, backed by three Si (a C adatom over a second-layer C), at H182, 0.4 Å into the amorphous SiO₂ from interface 1, the Si face, (0001), of 4H-SiC under SiO₂", "note": "At mid-gap HSE06 has the charge +1 when bare, and 0 with the passivant. The stack was built round an H atom at this site, so a larger passivant may have less room than one that was there as the insulator grew. In HSE06 the passivant isn't only a cap, as it also bonds to other atoms: in charge +2, Si178. Such a charge's energies aren't those of one bond. With the passivant: In HSE06's charge +2 every held start rebonded, so that the defect left the site at which it was made, or spread into the glass. A level to a charge that stayed includes that rearrangement, which needn't be undone when the carrier returns. With the passivant: In r²SCAN charge +1 lies 1.42 eV lower, by its relaxation alone, once the defect has moved to a site nearby, which isn't counted here.", "HSE06": -0.63, "HISS": -0.64, "r²SCAN": -0.87}, {"member": "a dangling bond on C, backed by three Si, at H185, 1.0 Å into the 4H-SiC from interface 2, the C face, (000-1), of 4H-SiC under SiO₂", "note": "The stack was built round an H atom at this site, so a larger passivant may have less room than one that was there as the insulator grew.", "HSE06": -0.4, "HISS": -0.48, "r²SCAN": -0.48}, {"member": "a dangling bond on C, backed by three Si, at H186, 0.9 Å into the 4H-SiC from interface 2, the C face, (000-1), of 4H-SiC under SiO₂", "note": "The stack was built round an H atom at this site, so a larger passivant may have less room than one that was there as the insulator grew.", "HSE06": 0.56, "HISS": 0.5, "r²SCAN": 0.58}, {"member": "a dangling bond on C, backed by three Si, at H187, 0.9 Å into the 4H-SiC from interface 2, the C face, (000-1), of 4H-SiC under SiO₂", "note": "The stack was built round an H atom at this site, so a larger passivant may have less room than one that was there as the insulator grew.", "HSE06": -0.96, "HISS": -1.04, "r²SCAN": -1.04}, {"member": "a dangling bond on Si, backed by three C, at H183, 0.8 Å into the 4H-SiC from interface 1, the Si face, (0001), of 4H-SiC under SiO₂", "note": "At mid-gap HSE06 has the charge +1 when bare, and 0 with the passivant. The stack was built round an H atom at this site, so a larger passivant may have less room than one that was there as the insulator grew.", "HSE06": -1.4, "HISS": -1.56, "r²SCAN": -1.71}, {"member": "a dangling bond on Si, backed by three O, at H189, 4.6 Å into the amorphous SiO₂ from interface 1, the Si face, (0001), of 4H-SiC under SiO₂", "note": "At mid-gap HSE06 has the charge +1 when bare, and 0 with the passivant. The stack was built round an H atom at this site, so a larger passivant may have less room than one that was there as the insulator grew.", "HSE06": -2.84, "HISS": -2.92, "r²SCAN": -3.29}], "agreement": {"margin": 0.05, "all methods": {"on_each_member's_sign": {"agree": 6, "disagree": 0}, "on_each_pair's_order": {"agree": 15, "disagree": 0}}, "HISS against HSE06": {"on_each_member's_sign": {"agree": 6, "disagree": 0}, "on_each_pair's_order": {"agree": 15, "disagree": 0}, "mean_difference": -0.0783, "mean_absolute_difference_as_percent_of_the_mean_size": 6.9, "mean_absolute_difference_in_changes_between_members_as_percent_of_their_mean_size": 4.0}, "r²SCAN against HSE06": {"on_each_member's_sign": {"agree": 6, "disagree": 0}, "on_each_pair's_order": {"agree": 15, "disagree": 0}, "mean_difference": -0.19, "mean_absolute_difference_as_percent_of_the_mean_size": 17.4, "mean_absolute_difference_in_changes_between_members_as_percent_of_their_mean_size": 15.7}}}]}